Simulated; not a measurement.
{"series": "2 F at the O vacancy of amorphous SiO₂ in a stack of SiO₂ on strained Si₀.₇₅Ge₀.₂₅(001), by its depth at interface 1, strained Si₀.₇₅Ge₀.₂₅(001) under SiO₂", "what_changes": "its depth, and with it the local bonds and strain, which differ from site to site", "about": "These values are gathered from the members' own records, and the series may have further members that aren't given here. A pair of members is compared in the methods that have both. The methods disagree on it if two put it in opposite orders, each by more than any stated margin, and it's otherwise too close to tell if one is within that margin. Signs are counted likewise. A percentage is null where the mean size is within the margin. Agreement between methods doesn't show that they're right.", "quantities": [{"quantity": "the binding energy against the free atoms or radicals, in eV, with the Fermi level at mid-gap in Si₀.₇₅Ge₀.₂₅", "methods_and_checks": ["Plane-wave PAW DFT, with waves that fade out about a cutoff of 510 eV and end at 561, the one k-point (¼, ¼, ¼) and 0.01 eV of Gaussian smearing. The meta-GGA r²SCAN and the screened hybrid HSE06 each relaxed all the atoms, at a fixed lattice. The learned potential PET-MAD proposed the forms. Each defect is in its lowest held charge, and a group such as OH is whole unless a note says otherwise. A layer's band edges are calculated apart, in the same functional on a k-mesh, and lined up by the potential at its inner atoms. They are the bulk material's, and lack a thin layer's confinement, though a monolayer's are those of the lone sheet. A crystal's have r²SCAN's shift from spin–orbit coupling, which nothing else has, and a glass's lie in the tails of its bands. Against 10 measured activation energies of H₂'s reaction with dangling bonds and of the H's loss, with zero-point terms, HSE06 was 0.35 eV off on average (16% of their size). That missed our marks, but beat predicting no change between like cases. The others' mean misses were: HISS 0.36 eV (17%), r²SCAN 0.39 eV (18%). At the Si and Ge of a channel, its barriers counted from H₂ in the gas were on average 0.33 eV too low (21%), and its energies to free an H atom 0.48 eV too high (18%). Some of the measured barriers count from H₂ dissolved in the oxide, which could move that first error by 0.1 eV (6%) either way. Those are all in Si, SiGe, SiC or SiO₂, and no other material's, passivant's or step's energy was checked. r²SCAN's anharmonic X–H stretches were on average 2.6% from 12 measured ones, some of them on free surfaces. That failed our check, as it did no better between like cases than predicting no change. Against 10 measured levels of dangling bonds at Si and SiC under SiO₂, HSE06 was 0.58 eV off on average (28% of the gap). That failed our check, as it did no better between like cases than predicting no change. On Si its +1/0 levels were on average 0.31 eV too low (28%), and its 0/−1 levels 0.13 eV too high (12%). On SiC those of a C adatom over a second-layer C, which may not be the measured centre, were 2.01 eV too high (62%). Against 46 measured levels of main-group defects in bulk crystals, placed in the middle of such stacks' channels, HSE06 gave a value for 43, and was 0.13 eV off on average (7% of the gap). That missed our marks, but beat predicting no change between like cases. Against 24 measured levels of transition metals placed likewise, HSE06 was 0.18 eV off on average (13% of the gap). That passed our check. Against 9 measured levels in insulators, which are less surely assigned, HSE06 gave a value for 7, and was 0.54 eV off on average (8% of the insulator's calculated gap), mostly too low. That missed our marks, but beat predicting no change between like cases. Against 36 measured valence offsets at insulators, HSE06 was 0.73 eV off on average (36% of their size), mostly too low. That missed our marks, but beat predicting no change between like cases. HSE06's isotropic hyperfine couplings were a median of 22% from 9 measured ones. That missed our marks, but beat predicting no change between like cases. On SiO₂ on strained Si₀.₇₅Ge₀.₂₅(001): The disorder of so small a cell leaves a built-in field of about 0.5 V/nm in the film, in HSE06, which shifts its levels with depth. The alloy's order has two planes of pure Si and two of half Ge in turn, which a trend with depth will follow. The three planes beside interface 2 have no Ge."], "members": [{"member": "at a depth of -0.3 Å (O208, which was bonded to two Si)", "note": "With the passivant: In HSE06 these atoms have left their sites in the clean stack, by up to 1.7 Å: in charge +2, +1 and 0, Si98. The energies and levels of such a charge include that rearrangement.", "HSE06": 9.72, "HISS": 9.91, "r²SCAN": 10.28}, {"member": "at a depth of 0.4 Å (O203, which was bonded to two Si)", "HSE06": 9.84, "HISS": 10.17, "r²SCAN": 10.39}, {"member": "at a depth of 1.8 Å (O200, which was bonded to two Si)", "HSE06": 10.38, "HISS": 10.83, "r²SCAN": 10.83}, {"member": "at a depth of 5.6 Å (O153, which was bonded to two Si)", "HSE06": 11.06, "HISS": 11.6, "r²SCAN": 11.44}], "agreement": {"margin": 0.05, "all methods": {"on_each_member's_sign": {"agree": 4, "disagree": 0}, "on_each_pair's_order": {"agree": 6, "disagree": 0}}, "HISS against HSE06": {"on_each_member's_sign": {"agree": 4, "disagree": 0}, "on_each_pair's_order": {"agree": 6, "disagree": 0}, "mean_difference": 0.377, "mean_absolute_difference_as_percent_of_the_mean_size": 3.7, "mean_absolute_difference_in_changes_between_members_as_percent_of_their_mean_size": 25.7}, "r²SCAN against HSE06": {"on_each_member's_sign": {"agree": 4, "disagree": 0}, "on_each_pair's_order": {"agree": 6, "disagree": 0}, "mean_difference": 0.485, "mean_absolute_difference_as_percent_of_the_mean_size": 4.7, "mean_absolute_difference_in_changes_between_members_as_percent_of_their_mean_size": 14.0}}}, {"quantity": "the energy that passivation takes up, in eV, with atoms exchanged with their elements and the Fermi level at mid-gap in Si₀.₇₅Ge₀.₂₅", "methods_and_checks": ["Plane-wave PAW DFT, with waves that fade out about a cutoff of 510 eV and end at 561, the one k-point (¼, ¼, ¼) and 0.01 eV of Gaussian smearing. The meta-GGA r²SCAN and the screened hybrid HSE06 each relaxed all the atoms, at a fixed lattice. The learned potential PET-MAD proposed the forms. Each defect is in its lowest held charge, and a group such as OH is whole unless a note says otherwise. A layer's band edges are calculated apart, in the same functional on a k-mesh, and lined up by the potential at its inner atoms. They are the bulk material's, and lack a thin layer's confinement, though a monolayer's are those of the lone sheet. A crystal's have r²SCAN's shift from spin–orbit coupling, which nothing else has, and a glass's lie in the tails of its bands. Against 10 measured activation energies of H₂'s reaction with dangling bonds and of the H's loss, with zero-point terms, HSE06 was 0.35 eV off on average (16% of their size). That missed our marks, but beat predicting no change between like cases. The others' mean misses were: HISS 0.36 eV (17%), r²SCAN 0.39 eV (18%). At the Si and Ge of a channel, its barriers counted from H₂ in the gas were on average 0.33 eV too low (21%), and its energies to free an H atom 0.48 eV too high (18%). Some of the measured barriers count from H₂ dissolved in the oxide, which could move that first error by 0.1 eV (6%) either way. Those are all in Si, SiGe, SiC or SiO₂, and no other material's, passivant's or step's energy was checked. r²SCAN's anharmonic X–H stretches were on average 2.6% from 12 measured ones, some of them on free surfaces. That failed our check, as it did no better between like cases than predicting no change. Against 10 measured levels of dangling bonds at Si and SiC under SiO₂, HSE06 was 0.58 eV off on average (28% of the gap). That failed our check, as it did no better between like cases than predicting no change. On Si its +1/0 levels were on average 0.31 eV too low (28%), and its 0/−1 levels 0.13 eV too high (12%). On SiC those of a C adatom over a second-layer C, which may not be the measured centre, were 2.01 eV too high (62%). Against 46 measured levels of main-group defects in bulk crystals, placed in the middle of such stacks' channels, HSE06 gave a value for 43, and was 0.13 eV off on average (7% of the gap). That missed our marks, but beat predicting no change between like cases. Against 24 measured levels of transition metals placed likewise, HSE06 was 0.18 eV off on average (13% of the gap). That passed our check. Against 9 measured levels in insulators, which are less surely assigned, HSE06 gave a value for 7, and was 0.54 eV off on average (8% of the insulator's calculated gap), mostly too low. That missed our marks, but beat predicting no change between like cases. Against 36 measured valence offsets at insulators, HSE06 was 0.73 eV off on average (36% of their size), mostly too low. That missed our marks, but beat predicting no change between like cases. HSE06's isotropic hyperfine couplings were a median of 22% from 9 measured ones. That missed our marks, but beat predicting no change between like cases. On SiO₂ on strained Si₀.₇₅Ge₀.₂₅(001): The disorder of so small a cell leaves a built-in field of about 0.5 V/nm in the film, in HSE06, which shifts its levels with depth. The alloy's order has two planes of pure Si and two of half Ge in turn, which a trend with depth will follow. The three planes beside interface 2 have no Ge."], "members": [{"member": "at a depth of -0.3 Å (O208, which was bonded to two Si)", "note": "With the passivant: In HSE06 these atoms have left their sites in the clean stack, by up to 1.7 Å: in charge +2, +1 and 0, Si98. The energies and levels of such a charge include that rearrangement.", "HSE06": -8.16, "HISS": -8.62, "r²SCAN": -8.57}, {"member": "at a depth of 0.4 Å (O203, which was bonded to two Si)", "HSE06": -8.29, "HISS": -8.88, "r²SCAN": -8.68}, {"member": "at a depth of 1.8 Å (O200, which was bonded to two Si)", "HSE06": -8.82, "HISS": -9.53, "r²SCAN": -9.12}, {"member": "at a depth of 5.6 Å (O153, which was bonded to two Si)", "HSE06": -9.51, "HISS": -10.31, "r²SCAN": -9.73}], "agreement": {"margin": 0.05, "all methods": {"on_each_member's_sign": {"agree": 4, "disagree": 0}, "on_each_pair's_order": {"agree": 6, "disagree": 0}}, "HISS against HSE06": {"on_each_member's_sign": {"agree": 4, "disagree": 0}, "on_each_pair's_order": {"agree": 6, "disagree": 0}, "mean_difference": -0.64, "mean_absolute_difference_as_percent_of_the_mean_size": 7.4, "mean_absolute_difference_in_changes_between_members_as_percent_of_their_mean_size": 24.9}, "r²SCAN against HSE06": {"on_each_member's_sign": {"agree": 4, "disagree": 0}, "on_each_pair's_order": {"agree": 6, "disagree": 0}, "mean_difference": -0.33, "mean_absolute_difference_as_percent_of_the_mean_size": 3.8, "mean_absolute_difference_in_changes_between_members_as_percent_of_their_mean_size": 14.4}}}, {"quantity": "the level +2/0 with the passivant, in eV over the valence edge of Si₀.₇₅Ge₀.₂₅", "methods_and_checks": ["Plane-wave PAW DFT, with waves that fade out about a cutoff of 510 eV and end at 561, the one k-point (¼, ¼, ¼) and 0.01 eV of Gaussian smearing. The meta-GGA r²SCAN and the screened hybrid HSE06 each relaxed all the atoms, at a fixed lattice. The learned potential PET-MAD proposed the forms. Each defect is in its lowest held charge, and a group such as OH is whole unless a note says otherwise. A layer's band edges are calculated apart, in the same functional on a k-mesh, and lined up by the potential at its inner atoms. They are the bulk material's, and lack a thin layer's confinement, though a monolayer's are those of the lone sheet. A crystal's have r²SCAN's shift from spin–orbit coupling, which nothing else has, and a glass's lie in the tails of its bands. Against 10 measured activation energies of H₂'s reaction with dangling bonds and of the H's loss, with zero-point terms, HSE06 was 0.35 eV off on average (16% of their size). That missed our marks, but beat predicting no change between like cases. The others' mean misses were: HISS 0.36 eV (17%), r²SCAN 0.39 eV (18%). At the Si and Ge of a channel, its barriers counted from H₂ in the gas were on average 0.33 eV too low (21%), and its energies to free an H atom 0.48 eV too high (18%). Some of the measured barriers count from H₂ dissolved in the oxide, which could move that first error by 0.1 eV (6%) either way. Those are all in Si, SiGe, SiC or SiO₂, and no other material's, passivant's or step's energy was checked. r²SCAN's anharmonic X–H stretches were on average 2.6% from 12 measured ones, some of them on free surfaces. That failed our check, as it did no better between like cases than predicting no change. Against 10 measured levels of dangling bonds at Si and SiC under SiO₂, HSE06 was 0.58 eV off on average (28% of the gap). That failed our check, as it did no better between like cases than predicting no change. On Si its +1/0 levels were on average 0.31 eV too low (28%), and its 0/−1 levels 0.13 eV too high (12%). On SiC those of a C adatom over a second-layer C, which may not be the measured centre, were 2.01 eV too high (62%). Against 46 measured levels of main-group defects in bulk crystals, placed in the middle of such stacks' channels, HSE06 gave a value for 43, and was 0.13 eV off on average (7% of the gap). That missed our marks, but beat predicting no change between like cases. Against 24 measured levels of transition metals placed likewise, HSE06 was 0.18 eV off on average (13% of the gap). That passed our check. Against 9 measured levels in insulators, which are less surely assigned, HSE06 gave a value for 7, and was 0.54 eV off on average (8% of the insulator's calculated gap), mostly too low. That missed our marks, but beat predicting no change between like cases. Against 36 measured valence offsets at insulators, HSE06 was 0.73 eV off on average (36% of their size), mostly too low. That missed our marks, but beat predicting no change between like cases. HSE06's isotropic hyperfine couplings were a median of 22% from 9 measured ones. That missed our marks, but beat predicting no change between like cases. On SiO₂ on strained Si₀.₇₅Ge₀.₂₅(001): The disorder of so small a cell leaves a built-in field of about 0.5 V/nm in the film, in HSE06, which shifts its levels with depth. The alloy's order has two planes of pure Si and two of half Ge in turn, which a trend with depth will follow. The three planes beside interface 2 have no Ge."], "members": [{"member": "at a depth of -0.3 Å (O208, which was bonded to two Si)", "note": "With the passivant: In HSE06 these atoms have left their sites in the clean stack, by up to 1.7 Å: in charge +2, +1 and 0, Si98. The energies and levels of such a charge include that rearrangement.", "HISS": -0.61, "TASK": -1.22, "r²SCAN": -0.95}, {"member": "at a depth of 0.4 Å (O203, which was bonded to two Si)", "r²SCAN": -1.01}]}]}